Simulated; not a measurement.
{"series": "Interstitials at the perfect basal screw dislocation (shuffle set) in ZnO", "what_changes": "the defect", "about": "These values are gathered from the members' own records, and the series may have further members that aren't given here. A pair of members is compared in the methods that have both. The methods disagree on it if two put it in opposite orders, each by more than any stated margin, and it's otherwise too close to tell if one is within that margin. Signs are counted likewise. A percentage is null where the mean size is within the margin. Agreement between methods doesn't show that they're right.", "quantities": [{"quantity": "the binding energy at the best place found, with the Fermi level at mid-gap unless a note says otherwise, in eV (positive for attraction)", "methods_and_checks": ["Plane-wave PAW DFT, on periodic arrays of dislocations 1 to 4 nm apart. r²SCAN relaxed the structures, and the other methods are single points. This kind of calculation missed its small check against measurements. In Si, r²SCAN binds neutral O 44% and neutral B 90% more strongly than measured, and neutral Au 53% more weakly, though measurements average over sites. A weaker check of sites, mostly against images of nitride alloys, passed with 9 of 10: in eight cases in GaN, AlN and diamond (four from one experiment) r²SCAN puts the solute on the observed side of the core, as its size alone would, and in GaN it picks the dislocation that gathers more Al, but not the one that gathers more Mg. Binding energies in other hosts, and the charge levels, are unchecked."], "members": [{"member": "H", "note": "Its charge is +1 at the core and +1 in the perfect crystal.", "r²SCAN": 0.69, "HSE06": 0.75, "dielectric-dependent r²SCAN hybrid": 0.75}, {"member": "Li", "note": "Its charge is +1 at the core and +1 in the perfect crystal.", "r²SCAN": 0.12, "HSE06": 0.14, "dielectric-dependent r²SCAN hybrid": 0.14}, {"member": "Na", "note": "Its charge is +1 at the core and +1 in the perfect crystal.", "r²SCAN": 0.31, "HSE06": 0.31, "dielectric-dependent r²SCAN hybrid": 0.34}, {"member": "Cu", "note": "Its charge is +1 at the core and +1 in the perfect crystal.", "r²SCAN": 1.15, "HSE06": 1.19, "dielectric-dependent r²SCAN hybrid": 1.26}, {"member": "Ag", "note": "Its charge is +1 at the core and +1 in the perfect crystal.", "r²SCAN": 1.11, "HSE06": 1.12, "dielectric-dependent r²SCAN hybrid": 1.18}], "agreement": {"margin": 0.03, "all methods": {"on_each_member's_sign": {"agree": 5, "disagree": 0}, "on_each_pair's_order": {"agree": 10, "disagree": 0}}, "HSE06 against r²SCAN": {"on_each_member's_sign": {"agree": 5, "disagree": 0}, "on_each_pair's_order": {"agree": 10, "disagree": 0}, "mean_difference": 0.026, "mean_absolute_difference_as_percent_of_the_mean_size": 3.8, "mean_absolute_difference_in_changes_between_members_as_percent_of_their_mean_size": 5.2}, "dielectric-dependent r²SCAN hybrid against r²SCAN": {"on_each_member's_sign": {"agree": 5, "disagree": 0}, "on_each_pair's_order": {"agree": 10, "disagree": 0}, "mean_difference": 0.058, "mean_absolute_difference_as_percent_of_the_mean_size": 8.6, "mean_absolute_difference_in_changes_between_members_as_percent_of_their_mean_size": 7.7}}}]}